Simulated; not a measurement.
{"formula": "Y5CuAu4", "space_group": "P4/mmm", "property": "optical response and colour of a metal", "method": {"name": "r²SCAN", "program": "dft", "known_error": "In our tests on 21 metals, its reflectance near 633 nm missed the measured one by 4 percentage points in the median, but by 19 to 28 in copper, TiN and AuAl₂, and in an earlier test by 38 in VN."}, "notes": ["The spectrum is that of independent particles, without local fields or spin–orbit coupling. The free electrons' damping isn't calculated, but taken as 0.1 eV. The transitions between bands are smeared by 0.1 eV, and their lifetimes, which would smooth peaks and dips, are left out.", "A reflectance is a flat surface's at normal incidence, and the colour is that of its mirror reflection in daylight. They and ε are means over polarisations. The film is free-standing and has that mean ε, and the sunlight is AM1.5G. The sphere is far smaller than the wavelength, and a value for a range is a mean over photon energy. The dip is the lowest clear local minimum from 390 to 750 nm, and its place is only rough.", "r²SCAN puts the filled d bands of Au too high, so any transitions from them begin too low, in a true metal by some tenths of an eV.", "The lowest plasmon is taken as the first energy at which ε₁ rises through zero with an ε₂ under 2, or under 5 if that zero is sharp. The strongest peak of energy loss can lie far higher. Over 8 eV ε₁ often grazes zero, so the plasmon can be many eV wide, and another zero could have counted. Its energy hasn't been tested against measurement."], "values": {"unscreened_plasma_energy_of_free_electrons_eV": 4.99, "least_unscreened_plasma_energy_over_polarisations_eV": 4.43, "polarisation_of_plasmon_and_onset": "across c", "lowest_plasmon_eV": 12.04, "interband_onset_eV": null, "reflectance_percent": {"450 nm": 31, "550 nm": 35, "633 nm": 50, "650 nm": 56}, "permittivity_at_633_nm": {"ε1": -3.4, "ε2": 5.2}, "dip_in_reflectance": {"wavelength_nm": 410, "reflectance_percent": 30}, "interband_ε2": {"0.5 eV": 54, "0.75 eV": 49, "1 eV": 31, "1.25 eV": 12, "1.5 eV": 6.2, "2 eV": 5.0, "3 eV": 6.5, "5 eV": 7.3}, "plasmonic_quality_−ε1/ε2_at_633_nm": 0.64, "colour_CIELAB": {"L*": 68, "a*": 8, "b*": 8, "C*": 11}, "sunlight_absorbed_by_an_opaque_piece_percent": 38, "daylight_through_a_10_nm_film_percent": 54, "width_of_hyperbolic_range_eV": 0.0, "absorption_of_a_small_sphere_in_water_um2_per_um3": {"400 to 700 nm": 30, "700 to 1350 nm": 6.1}, "mean_interband_ε2_from_800_to_2500_nm": 29}, "structure": {"cell": {"a": 3.565, "c": 17.798}, "sites": [["Y", "1a", 0, 0, 0], ["Y", "2g", 0, 0, 0.2026], ["Y", "2g", 0, 0, 0.4048], ["Cu", "1d", 0.5, 0.5, 0.5], ["Au", "2h", 0.5, 0.5, 0.1018], ["Au", "2h", 0.5, 0.5, 0.3046]], "relaxed_in": "r²SCAN", "starting_structure": "a calculated one from the Alexandria database"}, "ground_state": {"method": "r²SCAN", "program": "dft", "energy_above_hull_meV_per_atom": 38, "magnetic_order": "none"}, "notes_on_the_results": {"notes": ["The free electrons' plasma energy is 4.99 eV (5.3 across c and 4.4 along c). The plasmon is given for light polarised across c, where the crystal conducts best. That polarisation's ε₁ first rises through zero at 2.26 eV, but with an ε₂ of 6.4 that is too damped to count as a plasmon. The lowest zero that is sharp, or has little loss, is the plasmon at 12.04 eV.", "Up to 8 eV, the mean ε₂ of the transitions between bands has a local peak of 9.3 at 3.8 eV. For light polarised across c, the ε₂ of the transitions between bands is already over 1 at 0.3 eV, the lowest energy that is looked at, so no onset is given. A clear window, in which it stays under 1 just above the plasmon, is looked for only where the plasmon lies under 5 eV.", "Between 0.5 and 5 eV, a small sphere of it in water absorbs with its most prominent peak at 1.96 eV, where its cross-section for each volume is 40 μm² per μm³ and ε is −3.3 + 5.1i. By 5 eV that cross-section has risen further, to 62. The sphere's plasmon needs ε₁ near −3.5 and a small ε₂.", "From 4.71 eV to 4.88 eV, ε₁ is negative for one polarisation and positive for another, and that is the widest of several such stretches. But to count as hyperbolic it has to be larger in size than ε₂ in both, and no such range is 0.05 eV wide. Within that stretch it comes nearest at 4.80 eV, where ε is 0.09 + 7.9i across c and −0.09 + 7.8i along c."]}, "run_times": {"this_property": ["r²SCAN single point with independent-particle optics (10 atoms, 288 k-points, 169 bands, k·p interpolation between the k-points): 2.6 min on 4 vCPUs (AMD EPYC)."]}}